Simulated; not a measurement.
{"formula": "HfTiMnIn", "space_group": "P4mm", "property": "plasma frequency and Fermi velocity", "method": {"name": "r²SCAN", "program": "The DFT code and BoltzTraP2 26.3.1", "known_error": "In our tests on 28 metals, its plasma frequencies missed the measured ones by 13% in the median and were mostly too high, most of all in the magnets Fe and FeSn, at 1.7 and 2.6 times the measured."}, "notes": ["BoltzTraP2 interpolated the bands from 256 irreducible k-points. The sums over the Fermi surface are at 300 K, without spin–orbit coupling. The plasma frequency is Drude's, unscreened. All electrons are taken to have one mean free path λ, which isn't calculated. Correlations that make electrons heavier are left out.", "These are the figures of the magnetic order that is given, and can change much with that order.", "The remaining notes are on the crystal's structure and ground state.", "r²SCAN can give a metal moments that are too large, or that the real one lacks, and can choose the wrong order."], "values": {"plasma_frequency_eV": 3.66, "rms_fermi_velocity_1e5_m_per_s": 4.14, "resistivity_times_mean_free_path_1e-16_ohm_m2": 16.1, "lowest_plasma_frequency_eV": 1.56, "highest_plasma_frequency_eV": 4.34, "resistivity_times_mean_free_path_along_best_axis_1e-16_ohm_m2": 11.6, "resistivity_times_mean_free_path_along_worst_axis_1e-16_ohm_m2": 74.4, "spin_polarisation_of_current_percent": 17}, "structure": {"cell": {"a": 3.255, "c": 6.841}, "sites": [["Hf", "1a", 0, 0, 0], ["Ti", "1a", 0, 0, 0.4263], ["Mn", "1b", 0.5, 0.5, 0.2414], ["In", "1b", 0.5, 0.5, 0.6941]], "relaxed_in": "r²SCAN", "starting_structure": "a calculated one from the Alexandria database"}, "ground_state": {"method": "r²SCAN", "program": "dft", "energy_above_hull_meV_per_atom": 62, "magnetic_order": "ferrimagnetic"}, "notes_on_the_results": {"notes": ["The plasma frequency is 4.34 eV in the ab plane and 1.56 along c, with a root mean square of 3.66.", "The resistivity times λ is 11.6 × 10⁻¹⁶ Ω m² in the ab plane and 74.4 along c, with a harmonic mean of 16.1.", "The mean plasma frequency is 2.80 eV for the majority spin and 2.35 eV for the minority spin, which add in squares. In these sums the two spins have 0.20 and 0.34 states per eV and atom, with root-mean-square velocities of 5.19 and 3.36 × 10⁵ m/s. With one relaxation time, the current's spin polarisation is 17%, in favour of the majority spin."]}, "run_times": {"this_property": ["r²SCAN single point with band energies, 3 runs (4 atoms, 2,800 k-points, spin-polarised): from 15 s (bands at 105 k-points) to 22 s (bands at 320 k-points) on 16 vCPUs (AMD EPYC), summing to 52 s.", "BoltzTraP2, band interpolation and Boltzmann transport, 2 runs (4 atoms, 7 bands): 5 s (105 irreducible k-points) and 6 s (256 irreducible k-points) on 4 vCPUs (Intel Xeon).", "Together these used 15 vCPU-minutes."]}}